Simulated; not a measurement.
{"formula": "Ca2MgTeO6", "space_group": "P2_1/c", "property": "spin–orbit splittings at the band edges", "method": {"name": "r²SCAN with spin–orbit coupling", "program": "dft", "known_error": "In our tests on 11 semiconductors with no atom heavier than tellurium, r²SCAN's split-off energies were typically 5% under the measured ones (in Carrier and Wei, arXiv:cond-mat/0403409), while its gaps are usually too narrow, and its spin splittings have had only one test against measurement (Sakano et al., arXiv:1205.3005)."}, "notes": ["The bands, and so the gap, were made self-consistent with spin–orbit coupling, with no atom moved.", "The crystal has an inversion, which with time reversal keeps every level twofold, so no band's spins are split.", "Coordinates of k are in the reciprocal axes of the conventional cell.", "The remaining notes are on the crystal's structure and ground state.", "The gap in r²SCAN is typically 20 to 30% too narrow, by our tests."], "structure": {"cell": {"a": 5.431, "b": 5.558, "c": 9.436, "beta": 124.98}, "sites": [["Ca", "4e", 0.2371, 0.0487, 0.7487], ["Mg", "2a", 0, 0, 0], ["Te", "2d", 0.5, 0, 0.5], ["O", "4e", 0.171, 0.1962, 0.4562], ["O", "4e", 0.259, 0.7169, 0.4514], ["O", "4e", 0.3485, 0.0285, 0.26]], "relaxed_in": "r²SCAN", "starting_structure": "a calculated one from the Alexandria database"}, "values": {"r²SCAN_gap_without_the_coupling_eV": 4.11, "r²SCAN_gap_with_the_coupling_eV": 4.12, "valence_top_at": "zone-boundary point k = (0.5, 0, 0)", "conduction_bottom_at": "Γ", "valence_spin_splitting_meV": 0, "valence_spin_splitting_coefficient_α_eV_Å": 0, "conduction_spin_splitting_meV": 0, "conduction_spin_splitting_coefficient_α_eV_Å": 0}, "ground_state": {"method": "r²SCAN", "program": "dft", "energy_above_hull_meV_per_atom": 0, "magnetic_order": "none"}, "notes_on_the_results": {"notes": ["Without the coupling, neither edge is a threefold level that lies clear of the other bands, so no split-off energy is given."]}, "run_times": {"this_property": ["r²SCAN+SOC single point with band energies (20 atoms, 36 k-points, with a search for the band edges over many further k-points): 18 s on 16 vCPUs (AMD EPYC)."]}}